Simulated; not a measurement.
{"formula": "YAlSn", "space_group": "Cmcm", "property": "orbital make-up of the electronic states", "method": {"name": "r²SCAN, with Löwdin's projections of the states", "program": "our DFT code", "known_error": "In our tests on 61 crystals, our DFT code and VASP agreed within 0.05 eV on a centre and 1 point on a share nine times in ten, but another choice of orbitals often changes a share by 10 to 60% of itself, and typically moves a centre by 0.1 eV, or by 0.3 for an early metal's d and 0.7 for a metal's p."}, "notes": ["Our DFT code projects the states on free atoms' orbitals, made orthogonal by Löwdin's method, and our own script averages over energy, so counts and shares are approximate.", "A shell's centre is the mean energy of the middle 80% of its filled states, over all its element's atoms, and its marks are the means around their 10% and 90% points. Its count includes its share of the bonds, so a formally empty shell has one too.", "Energies are from the Fermi level, and states are counted down to −17 eV. A shell may have gaps between its marks, so its centre is a mean and needn't be a level. Weight in a distant band can pull a mark far out, and the centre too.", "Densities of states are of both spins, and are converged to about 5%, except beside narrow peaks and in dips. Those at the Fermi level are averaged over about 0.1 eV, so beside a steep edge they take in its tail.", "The rest of the states lies in shells that aren't named, such as most elements' outer s, or in no orbital, as between the atoms. Most metals' empty p shells aren't projected on, so their neighbours' counts and shares take in part of that weight.", "The d shell of Y is wide enough to take in part of the neighbours' states, so its weight in the filled states and at the Fermi level can be too high.", "These states are calculated without spin–orbit coupling, which would split Sn 5p."], "structure": {"cell": {"a": 4.236, "b": 11.053, "c": 6.054}, "sites": [["Y", "4c", 0, 0.324, 0.25], ["Al", "4a", 0, 0, 0], ["Sn", "4c", 0, 0.6153, 0.25]], "relaxed_in": "r²SCAN", "starting_structure": "a calculated one from the Alexandria database"}, "values": {"filled_shells": {"Y 4d": {"electrons_per_atom": 2.2, "centre_eV": -2.19, "lower_mark_eV": -6.4, "upper_mark_eV": -0.5}, "Al 3p": {"electrons_per_atom": 2.1, "centre_eV": -3.55, "lower_mark_eV": -8.6, "upper_mark_eV": -1.1}, "Sn 5s": {"electrons_per_atom": 1.3, "centre_eV": -7.75, "lower_mark_eV": -9.7, "upper_mark_eV": -3.7}, "Sn 5p": {"electrons_per_atom": 2.9, "centre_eV": -2.81, "lower_mark_eV": -5.9, "upper_mark_eV": -0.7}}, "states_at_the_fermi_level_per_eV_per_atom": 0.32, "mean_states_per_eV_per_atom_in_ranges_from_the_fermi_level": {"−1.5 to 0 eV": 0.5, "−0.3 to 0 eV": 0.37, "0 to 0.3 eV": 0.28, "0 to 1.5 eV": 0.45}, "shares_at_the_fermi_level_percent": {"Y 4d": 43, "Sn 5p": 32, "Al 3p": 11, "Sn 5s": 1, "the rest": 12}, "states_at_the_fermi_level_per_eV_per_atom_of_its_element": {"Y 4d": 0.42, "Al 3p": 0.11, "Sn 5s": 0.014, "Sn 5p": 0.31}}, "ground_state": {"method": "r²SCAN", "program": "our DFT code", "energy_above_hull_meV_per_atom": 53, "magnetic_order": "none"}, "notes_on_the_results": {"notes": ["Within 1.5 eV of the Fermi level the density of states, per eV and atom and averaged over about 0.1 eV, is highest (0.75) at −1.40 eV. It stays above half of that from −2.58 to −0.63 eV, which reaches beyond those 1.5 eV. Within 1.5 eV of the Fermi level it is lowest (0.26) at +0.30 eV."]}, "run_times": {"this_property": ["Our DFT code, r²SCAN single point with density of states (6 atoms, 486 k-points, 3,179-point k-mesh for the density of states): 16 s on 16 vCPUs (AMD EPYC)."]}}